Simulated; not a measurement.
{"formula": "HfFeCoB2", "space_group": "I-4m2", "property": "Bader charges", "method": {"name": "r²SCAN, with Bader's analysis of the density", "program": "our DFT code", "known_error": "In our tests on over 100 crystals, our DFT code's and VASP's mean charges of an element differed by 0.01 e in the median, and by about 0.3 e at most, in perchlorates, where our DFT code's match a calculation with all the electrons."}, "notes": ["A Bader charge is not an oxidation state: in a salt it's usually smaller, and in an alloy it also counts how the atoms share the space.", "Our own script averages the atoms' charges, and gives any maximum of the density on a bond between two like atoms of a non-metal or metalloid to those atoms.", "Electrons between the atoms, as in an electride, count as an atom's unless the density has a maximum there.", "The values leave out spin–orbit coupling.", "The remaining notes are on the crystal's structure and ground state.", "r²SCAN puts the magnetic metals Cr, Fe and Co too low in energy beside many of their compounds, so one that has been made can seem unstable, most of all where that element is among its competing phases.", "r²SCAN can give a metal moments that are too large, or that the real one lacks, and can choose the wrong order."], "caution": "The crystal's structure or ground state is in some doubt; see the notes after the results.", "values": {"mean_charges_e": {"Hf": 1.83, "Fe": 0.23, "Co": -0.2, "B": -0.93}, "mean_basin_volumes_Å3": {"Hf": 11.5, "Fe": 10.1, "Co": 10.8, "B": 9.6}}, "structure": {"cell": {"a": 3.378, "c": 9.034}, "sites": [["Hf", "2a", 0, 0, 0], ["Fe", "2c", 0, 0.5, 0.25], ["Co", "2d", 0, 0.5, 0.75], ["B", "4e", 0, 0, 0.4007]], "relaxed_in": "r²SCAN", "starting_structure": "a calculated one from the Alexandria database"}, "ground_state": {"method": "r²SCAN", "program": "our DFT code", "energy_above_hull_meV_per_atom": 177, "magnetic_order": "ferromagnetic", "kind_of_order_is_decided_in_this_method": false}, "notes_on_the_results": {"notes": ["The remaining notes are on the crystal's structure and ground state.", "The magnetic order is undecided, since the lowest states are too close to rank with confidence."]}, "run_times": {"this_property": ["Our DFT code, r²SCAN single point with Bader charges (5 atoms, 1,728 k-points, spin-polarised): 79 s on 4 vCPUs (AMD EPYC)."]}}